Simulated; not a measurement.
{"formula": "ZnGaAlTe2Se2", "space_group": "P1", "property": "band gap", "method": {"name": "HSE06, without phonons or spin–orbit coupling, but for the values that name the coupling", "program": "dft", "known_error": "In our tests on 150 semiconductors to which it gave 1 to 4 eV, HSE06 missed the measured gap by 0.3 eV on average, and was up to about 1 eV too narrow in ionic ones."}, "notes": ["The change that spin–orbit coupling makes to the gap is from HSE06 made self-consistent with it.", "In our tests on 16 gaps under 4 eV, HSE06 with the coupling was 0.2 eV narrower than measured on average, and it can be 1 eV narrower in an ionic crystal.", "Coordinates of k are in the reciprocal axes of the conventional cell."], "structure": {"cell": {"a": 5.723, "b": 5.797, "c": 6.937, "alpha": 113.61, "beta": 113.95, "gamma": 90.07}, "sites": [["Zn", "1a", 0, 0, 0], ["Ga", "1a", 0.2709, 0.7668, 0.4972], ["Al", "1a", 0.4984, 0.5383, 0.9952], ["Te", "1a", 0.1018, 0.1502, 0.7266], ["Te", "1a", 0.8674, 0.3909, 0.2687], ["Se", "1a", 0.3927, 0.8989, 0.2526], ["Se", "1a", 0.6297, 0.6305, 0.741]], "relaxed_in": "r²SCAN+rVV10", "starting_structure": "a calculated one from the Open Quantum Materials Database"}, "values": {"band_gap_eV": 2.38, "gap_type": "indirect", "valence_top_at": "Γ", "conduction_bottom_at": "zone-boundary point k = (0, 0, 0.5)", "least_direct_gap_eV": 2.53, "least_direct_gap_at": "Γ", "band_gap_with_spin_orbit_eV": 2.23, "least_direct_gap_with_spin_orbit_eV": 2.37}, "ground_state": {"method": "r²SCAN+rVV10", "program": "dft", "energy_above_hull_meV_per_atom": 45, "band_gap_eV": 1.89, "band_gap_with_spin_orbit_eV": 1.76, "magnetic_order": "none"}, "run_times": {"this_property": ["HSE06 single point with band energies, 2 runs (7 atoms): 16 s (3×3×3 k-mesh, bands at 2 k-points) and 35 s (4×4×4 k-mesh, bands at 3 k-points) on 16 vCPUs (AMD EPYC).", "HSE06+SOC single point with band energies (7 atoms, 3×3×3 k-mesh, bands at 2 k-points): 1.9 min on 16 vCPUs (AMD EPYC).", "Together these used 43 vCPU-minutes."]}}